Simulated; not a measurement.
{"formula": "YNiCu2Zn", "space_group": "Imm2", "property": "optical response and colour of a metal", "method": {"name": "r²SCAN", "program": "dft", "known_error": "In our tests on 21 metals, its reflectance near 633 nm missed the measured one by 4 percentage points in the median, but by 19 to 28 in copper, TiN and AuAl₂, and in an earlier test by 38 in VN."}, "notes": ["The spectrum is that of independent particles, without local fields or spin–orbit coupling. The free electrons' damping isn't calculated, but taken as 0.1 eV. The transitions between bands are smeared by 0.1 eV, and their lifetimes, which would smooth peaks and dips, are left out.", "A reflectance is a flat surface's at normal incidence, and the colour is that of its mirror reflection in daylight. They and ε are means over polarisations. The film is free-standing and has that mean ε, and the sunlight is AM1.5G. The sphere is far smaller than the wavelength, and a value for a range is a mean over photon energy.", "r²SCAN puts the filled d bands of Cu too high, so any transitions from them begin too low, in a true metal by some tenths of an eV.", "The lowest plasmon is taken as the first energy at which ε₁ rises through zero with an ε₂ under 2, or under 5 if that zero is sharp. The strongest peak of energy loss can lie far higher. Over 8 eV ε₁ often grazes zero, so the plasmon can be many eV wide, and another zero could have counted. Its energy hasn't been tested against measurement."], "values": {"unscreened_plasma_energy_of_free_electrons_eV": 5.44, "least_unscreened_plasma_energy_over_polarisations_eV": 4.54, "polarisation_of_plasmon_and_onset": "along b", "lowest_plasmon_eV": 12.51, "interband_onset_eV": null, "reflectance_percent": {"450 nm": 57, "550 nm": 61, "633 nm": 63, "650 nm": 64}, "permittivity_at_633_nm": {"ε1": -8.7, "ε2": 16}, "interband_ε2": {"0.5 eV": 89, "0.75 eV": 78, "1 eV": 31, "1.25 eV": 21, "1.5 eV": 19, "2 eV": 15, "3 eV": 10, "5 eV": 5.1}, "plasmonic_quality_−ε1/ε2_at_633_nm": 0.54, "colour_CIELAB": {"L*": 82, "a*": 0, "b*": 3, "C*": 3}, "sunlight_absorbed_by_an_opaque_piece_percent": 31, "daylight_through_a_10_nm_film_percent": 28, "width_of_hyperbolic_range_eV": 0.0, "absorption_of_a_small_sphere_in_water_um2_per_um3": {"400 to 700 nm": 20, "700 to 1350 nm": 4.5}, "mean_interband_ε2_from_800_to_2500_nm": 45}, "structure": {"cell": {"a": 3.809, "b": 3.842, "c": 10.708}, "sites": [["Y", "2a", 0, 0, 0], ["Ni", "2a", 0, 0, 0.3973], ["Cu", "2a", 0, 0, 0.6166], ["Cu", "2b", 0, 0.5, 0.2599], ["Zn", "2b", 0, 0.5, 0.7582]], "relaxed_in": "r²SCAN", "starting_structure": "a calculated one from the Alexandria database"}, "ground_state": {"method": "r²SCAN", "program": "dft", "energy_above_hull_meV_per_atom": 81, "magnetic_order": "none"}, "notes_on_the_results": {"notes": ["The free electrons' plasma energy is 5.44 eV (5.8 along a, 5.9 along b and 4.5 along c). The plasmon is given for light polarised along b, where the crystal conducts best. With the transitions between bands, the lowest plasmon lies at 12.51 eV, where that polarisation's ε₁ rises through zero and ε₂, with the free electrons' part, is 1.0.", "For light polarised along b, the ε₂ of the transitions between bands is already over 1 at 0.3 eV, the lowest energy that is looked at, so no onset is given. A clear window, in which it stays under 1 just above the plasmon, is looked for only where the plasmon lies under 5 eV.", "At 633 nm, depending on the polarisation, it reflects 61% along a, 61% along b and 66% along c, a contrast of 5 points.", "The absorption of a small sphere of it in water has no strong, clear peak between 0.5 and 5 eV, but rises to 94 μm² per μm³ by 5 eV. The sphere's plasmon needs ε₁ near −3.5 and a small ε₂.", "From 4.82 eV to 5.00 eV, ε₁ is negative for one polarisation and positive for another. But to count as hyperbolic it has to be larger in size than ε₂ in both, and no such range is 0.05 eV wide. Within that stretch it comes nearest at 4.92 eV, where ε is −2.6 + 4.6i along a, −2.5 + 5.0i along b and 0.19 + 5.4i along c."]}, "run_times": {"this_property": ["r²SCAN single point with independent-particle optics (5 atoms, 768 k-points, 384-point k-mesh for the optics, 78 bands, k·p interpolation between the k-points): 88 s on 4 vCPUs (AMD EPYC)."]}}